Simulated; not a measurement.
{"formula": "Pd6SiBi2", "space_group": "Immm", "property": "optical response and colour of a metal", "method": {"name": "r²SCAN", "program": "dft", "known_error": "In our tests on 21 metals, its reflectance near 633 nm missed the measured one by 4 percentage points in the median, but by 19 to 28 in copper, TiN and AuAl₂, and in an earlier test by 38 in VN."}, "notes": ["The spectrum is that of independent particles, without local fields or spin–orbit coupling. The free electrons' damping isn't calculated, but taken as 0.1 eV. The transitions between bands are smeared by 0.1 eV, and their lifetimes, which would smooth peaks and dips, are left out.", "A reflectance is a flat surface's at normal incidence, and the colour is that of its mirror reflection in daylight. They and ε are means over polarisations. The film is free-standing and has that mean ε, and the sunlight is AM1.5G. The sphere is far smaller than the wavelength, and a value for a range is a mean over photon energy.", "The lowest plasmon is taken as the first energy at which ε₁ rises through zero with an ε₂ under 2, or under 5 if that zero is sharp."], "structure": {"cell": {"a": 3.841, "b": 7.224, "c": 12.199}, "sites": [["Pd", "4g", 0, 0.1967, 0], ["Pd", "8l", 0, 0.2925, 0.3375], ["Si", "2b", 0, 0.5, 0.5], ["Bi", "4j", 0.5, 0, 0.3516]], "relaxed_in": "r²SCAN", "starting_structure": "a calculated one from the Alexandria database"}, "values": {"unscreened_plasma_energy_of_free_electrons_eV": 4.71, "least_unscreened_plasma_energy_over_polarisations_eV": 3.68, "polarisation_of_plasmon_and_onset": "along b", "lowest_plasmon_eV": null, "interband_onset_eV": null, "reflectance_percent": {"450 nm": 53, "550 nm": 57, "633 nm": 62, "650 nm": 63}, "permittivity_at_633_nm": {"ε1": -8.3, "ε2": 17}, "interband_ε2": {"0.5 eV": 74, "0.75 eV": 45, "1 eV": 38, "1.25 eV": 33, "1.5 eV": 26, "2 eV": 16, "3 eV": 11, "5 eV": 6.1}, "plasmonic_quality_−ε1/ε2_at_633_nm": 0.5, "colour_CIELAB": {"L*": 81, "a*": 1, "b*": 5, "C*": 5}, "sunlight_absorbed_by_an_opaque_piece_percent": 36, "daylight_through_a_10_nm_film_percent": 28, "width_of_hyperbolic_range_eV": 0.0, "absorption_of_a_small_sphere_in_water_um2_per_um3": {"400 to 700 nm": 19, "700 to 1350 nm": 4.6}, "mean_interband_ε2_from_800_to_2500_nm": 40}, "ground_state": {"method": "r²SCAN", "program": "dft", "energy_above_hull_meV_per_atom": 91, "magnetic_order": "none"}, "notes_on_the_results": {"notes": ["The free electrons' plasma energy is 4.71 eV (4.2 along a, 6.0 along b and 3.7 along c). The plasmon is given for light polarised along b, where the crystal conducts best. That polarisation's ε₁ first rises through zero at 8.22 eV, but with an ε₂ of 2.4 that is too damped to count as a plasmon. With such a loss a zero counts only if its width is under a fifth of its energy, and this one's width is 2.85 eV. That polarisation has no plasmon up to 24 eV.", "For light polarised along b, the ε₂ of the transitions between bands is already over 1 at 0.3 eV, the lowest energy that is looked at, so no onset is given.", "At 633 nm, by axis, ε is −5.9 + 16i along a, −14 + 17i along b and −4.9 + 17i along c. Depending on the polarisation, it reflects 58% along a, 70% along b and 57% along c, a contrast of 13 points.", "The absorption of a small sphere of it in water has no strong, clear peak between 0.5 and 5 eV, but rises to 83 μm² per μm³ by 5 eV. The sphere's plasmon needs ε₁ near −3.5 and a small ε₂.", "From 7.34 eV to 8 eV, the highest that is looked at, ε₁ is negative for one polarisation and positive for another, and that is the widest of several such stretches. But to count as hyperbolic it has to be larger in size than ε₂ in both, and no such range is 0.05 eV wide. Within that stretch it comes nearest at 7.99 eV, where ε is 0.31 + 2.7i along a, −0.40 + 2.5i along b and 0.25 + 2.7i along c."]}, "run_times": {"this_property": ["r²SCAN single point with independent-particle optics (9 atoms, 432 k-points, 153 bands, k·p interpolation between the k-points): 3.5 min on 4 vCPUs (Intel Xeon)."]}}